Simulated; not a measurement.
{"series": "Loss of X from GaX3 as a radical, in the gas", "what_changes": "the ligand X", "about": "These values are gathered from the members' own records, and the series may have further members that aren't given here. A pair of members is compared in the methods that have both. The methods disagree on it if two put it in opposite orders, each by more than any stated margin, and it's otherwise too close to tell if one is within that margin. Signs are counted likewise. A percentage is null where the mean size is within the margin. Agreement between methods doesn't show that they're right.", "quantities": [{"quantity": "the reaction's enthalpy at 298 K, in kJ/mol", "methods_and_checks": ["Single points, in Gaussian bases, on PBE0-D3(BJ) structures, with shared vibrational and spin–orbit terms. CCSD(T) is in a triple-zeta basis, with MP2's correction to quadruple zeta. A member may never have been made. The check that follows covers only the members that are marked as within it. On 36 measured main-group bond enthalpies (nearly all to H, halogens or alkyls, and none of them to Ga or In), ωB97M-V is off by a mean of 10 kJ/mol (3.1%), and passes the marks that were set beforehand."], "members": [{"member": "GaCp3 (X = Cp)", "note": "By the learned potential, GaCp2 has a rearranged form, with 1 C–Ga bond broken, that is about 8 kJ/mol lower. The values are for the intact form.", "ωB97M-V": 246.7, "PBE0-D3(BJ)": 244.8, "r²SCAN-D4": 234.8, "ωB97M(2)": 260.2, "CCSD(T)": 257.9}, {"member": "Ga(MeCp)3 (X = MeCp, methylcyclopentadienyl)", "ωB97M-V": 237.7, "PBE0-D3(BJ)": 235.7, "r²SCAN-D4": 224.5, "ωB97M(2)": 251.3, "CCSD(T)": 249.1}, {"member": "Ga(EtCp)3 (X = EtCp, ethylcyclopentadienyl)", "ωB97M-V": 253.5, "PBE0-D3(BJ)": 249.1, "r²SCAN-D4": 238.4, "ωB97M(2)": 265.3}, {"member": "Ga(iPrCp)3 (X = iPrCp, isopropylcyclopentadienyl)", "note": "In PBE0-D3(BJ), Ga(iPrCp)2 has a rearranged form, with 1 C–Ga bond broken, that is about 15 kJ/mol lower. The values are for the intact form.", "ωB97M-V": 258.8, "PBE0-D3(BJ)": 252.2, "r²SCAN-D4": 239.8, "ωB97M(2)": 267.7}, {"member": "Ga(allyl)3 (X = allyl, allyl)", "note": "The DFT code warned of allyl in CCSD(T) (reference not lowest), so that method's value is less sure.", "ωB97M-V": 239.7, "PBE0-D3(BJ)": 224.0, "r²SCAN-D4": 205.8, "ωB97M(2)": 248.3, "CCSD(T)": 246.2}, {"member": "GaH3 (X = H)", "ωB97M-V": 336.7, "PBE0-D3(BJ)": 323.8, "r²SCAN-D4": 327.6, "ωB97M(2)": 339.2, "CCSD(T)": 341.3}, {"member": "GaMe3 (X = Me)", "ωB97M-V": 317.3, "PBE0-D3(BJ)": 307.4, "r²SCAN-D4": 292.7, "ωB97M(2)": 321.5, "CCSD(T)": 319.2}, {"member": "GaEt3 (X = Et)", "ωB97M-V": 293.1, "PBE0-D3(BJ)": 279.8, "r²SCAN-D4": 265.5, "ωB97M(2)": 298.5, "CCSD(T)": 298.2}, {"member": "Ga(nPr)3 (X = nPr, propyl)", "ωB97M-V": 302.3, "PBE0-D3(BJ)": 287.4, "r²SCAN-D4": 273.1, "ωB97M(2)": 306.7, "CCSD(T)": 306.1}, {"member": "Ga(iPr)3 (X = iPr, isopropyl)", "ωB97M-V": 270.8, "PBE0-D3(BJ)": 255.2, "r²SCAN-D4": 239.4, "ωB97M(2)": 278.1, "CCSD(T)": 279.1}, {"member": "Ga(iBu)3 (X = iBu, isobutyl)", "ωB97M-V": 306.9, "PBE0-D3(BJ)": 290.8, "r²SCAN-D4": 276.9, "ωB97M(2)": 311.0, "CCSD(T)": 310.0}, {"member": "Ga(tBu)3 (X = tBu, tert-butyl)", "ωB97M-V": 251.2, "PBE0-D3(BJ)": 230.9, "r²SCAN-D4": 214.3, "ωB97M(2)": 258.7, "CCSD(T)": 260.7}, {"member": "Ga(CF3)3 (X = CF3, trifluoromethyl)", "ωB97M-V": 290.7, "PBE0-D3(BJ)": 269.4, "r²SCAN-D4": 261.6, "ωB97M(2)": 292.2, "CCSD(T)": 292.5}, {"member": "Ga(vinyl)3 (X = vinyl, vinyl)", "ωB97M-V": 358.6, "PBE0-D3(BJ)": 345.5, "r²SCAN-D4": 331.1, "ωB97M(2)": 363.8, "CCSD(T)": 362.3}, {"member": "GaPh3 (X = Ph)", "ωB97M-V": 373.1, "PBE0-D3(BJ)": 358.1, "r²SCAN-D4": 341.1, "ωB97M(2)": 379.3, "CCSD(T)": 377.2}, {"member": "Ga(SiH3)3 (X = SiH3, silyl)", "ωB97M-V": 276.4, "PBE0-D3(BJ)": 268.1, "r²SCAN-D4": 258.4, "ωB97M(2)": 279.5, "CCSD(T)": 277.3}, {"member": "GaF3 (X = F)", "ωB97M-V": 494.5, "PBE0-D3(BJ)": 483.6, "r²SCAN-D4": 491.0, "ωB97M(2)": 497.8, "CCSD(T)": 506.8}, {"member": "GaBr3 (X = Br)", "ωB97M-V": 327.6, "PBE0-D3(BJ)": 332.9, "r²SCAN-D4": 334.1, "ωB97M(2)": 342.6, "CCSD(T)": 344.1}, {"member": "GaI3 (X = I)", "ωB97M-V": 253.1, "PBE0-D3(BJ)": 262.1, "r²SCAN-D4": 257.5, "ωB97M(2)": 272.7, "CCSD(T)": 272.1}, {"member": "Ga(NCO)3 (X = NCO, isocyanato)", "ωB97M-V": 407.0, "PBE0-D3(BJ)": 402.0, "r²SCAN-D4": 390.0, "ωB97M(2)": 416.6, "CCSD(T)": 416.9}, {"member": "Ga(NH2)3 (X = NH2, amido)", "ωB97M-V": 374.0, "PBE0-D3(BJ)": 361.3, "r²SCAN-D4": 349.3, "ωB97M(2)": 379.3, "CCSD(T)": 378.9}, {"member": "Ga(NHMe)3 (X = NHMe, methylamido)", "ωB97M-V": 338.6, "PBE0-D3(BJ)": 324.1, "r²SCAN-D4": 308.9, "ωB97M(2)": 345.7, "CCSD(T)": 347.2}, {"member": "Ga(NHtBu)3 (X = NHtBu, tert-butylamido)", "ωB97M-V": 344.5, "PBE0-D3(BJ)": 326.6, "r²SCAN-D4": 311.3, "ωB97M(2)": 349.9, "CCSD(T)": 351.0}, {"member": "Ga(NMe2)3 (X = NMe2, dimethylamido)", "ωB97M-V": 309.8, "PBE0-D3(BJ)": 293.3, "r²SCAN-D4": 276.2, "ωB97M(2)": 317.2, "CCSD(T)": 320.3}, {"member": "Ga(NEtMe)3 (X = NEtMe, ethylmethylamido)", "ωB97M-V": 306.6, "PBE0-D3(BJ)": 289.5, "r²SCAN-D4": 271.3, "ωB97M(2)": 313.9, "CCSD(T)": 317.5}, {"member": "Ga(NEt2)3 (X = NEt2, diethylamido)", "ωB97M-V": 309.0, "PBE0-D3(BJ)": 290.9, "r²SCAN-D4": 272.2, "ωB97M(2)": 316.0, "CCSD(T)": 319.5}, {"member": "Ga(NiPr2)3 (X = NiPr2, diisopropylamido)", "ωB97M-V": 293.6, "PBE0-D3(BJ)": 271.8, "r²SCAN-D4": 250.3, "ωB97M(2)": 295.0}, {"member": "Ga(hmds)3 (X = hmds, bis(trimethylsilyl)amido)", "ωB97M-V": 403.1, "PBE0-D3(BJ)": 386.6, "r²SCAN-D4": 361.1, "ωB97M(2)": 398.9}, {"member": "Ga(OH)3 (X = OH, hydroxo)", "ωB97M-V": 419.9, "PBE0-D3(BJ)": 408.4, "r²SCAN-D4": 405.2, "ωB97M(2)": 428.3, "CCSD(T)": 433.2}, {"member": "Ga(OMe)3 (X = OMe, methoxo)", "ωB97M-V": 354.0, "PBE0-D3(BJ)": 336.3, "r²SCAN-D4": 329.1, "ωB97M(2)": 366.7, "CCSD(T)": 376.6}, {"member": "Ga(OEt)3 (X = OEt, ethoxo)", "ωB97M-V": 361.4, "PBE0-D3(BJ)": 342.5, "r²SCAN-D4": 336.3, "ωB97M(2)": 373.4, "CCSD(T)": 383.5}, {"member": "Ga(OtBu)3 (X = OtBu, tert-butoxo)", "ωB97M-V": 381.8, "PBE0-D3(BJ)": 360.4, "r²SCAN-D4": 354.2, "ωB97M(2)": 391.6, "CCSD(T)": 399.6}, {"member": "Ga(OSiMe3)3 (X = OSiMe3, trimethylsiloxo)", "ωB97M-V": 445.8, "PBE0-D3(BJ)": 431.3, "r²SCAN-D4": 423.8, "ωB97M(2)": 454.5, "CCSD(T)": 463.6}, {"member": "Ga(SH)3 (X = SH, sulfanyl)", "ωB97M-V": 337.1, "PBE0-D3(BJ)": 333.1, "r²SCAN-D4": 328.4, "ωB97M(2)": 343.0, "CCSD(T)": 340.2}, {"member": "Ga(SMe)3 (X = SMe, methanethiolato)", "ωB97M-V": 324.1, "PBE0-D3(BJ)": 317.8, "r²SCAN-D4": 313.0, "ωB97M(2)": 331.2, "CCSD(T)": 330.2}, {"member": "Ga(OAc)3 (X = OAc, acetato)", "note": "The DFT code warned of OAc in CCSD(T) (other roots, reference not lowest), so that method's value is less sure.", "ωB97M-V": 453.7, "PBE0-D3(BJ)": 424.1, "r²SCAN-D4": 412.6, "ωB97M(2)": 454.4, "CCSD(T)": 461.8}, {"member": "Ga(acac)3 (X = acac, acetylacetonato)", "note": "The DFT code warned of Ga(acac)2 in ωB97M-V (changed spin), so that method's value is less sure. The DFT code warned of Ga(acac)2 in ωB97M(2) (changed spin), so that method's value is less sure. The DFT code warned of Ga(acac)2 in r²SCAN-D4 (changed spin), so that method's value is less sure.", "ωB97M-V": 431.5, "PBE0-D3(BJ)": 376.7, "r²SCAN-D4": 370.9, "ωB97M(2)": 434.8}, {"member": "Ga(tfac)3 (X = tfac, trifluoroacetylacetonato)", "ωB97M-V": 405.1, "PBE0-D3(BJ)": 374.2, "r²SCAN-D4": 375.1, "ωB97M(2)": 410.7}, {"member": "Ga(hfac)3 (X = hfac, hexafluoroacetylacetonato)", "ωB97M-V": 398.6, "PBE0-D3(BJ)": 372.9, "r²SCAN-D4": 375.8, "ωB97M(2)": 405.1}, {"member": "Ga(thd)3 (X = thd, 2,2,6,6-tetramethyl-3,5-heptanedionato)", "ωB97M-V": 445.3, "PBE0-D3(BJ)": 411.4, "r²SCAN-D4": 407.7, "ωB97M(2)": 445.4}, {"member": "Ga(acnac)3 (X = acnac, 4-methylamino-3-penten-2-onato)", "note": "The DFT code warned of Ga(acnac)2 in ωB97M-V (changed spin), so that method's value is less sure. The DFT code warned of Ga(acnac)2 in ωB97M(2) (changed spin), so that method's value is less sure. The DFT code warned of Ga(acnac)2 in r²SCAN-D4 (changed spin), so that method's value is less sure.", "ωB97M-V": 403.7, "PBE0-D3(BJ)": 339.8, "r²SCAN-D4": 333.2, "ωB97M(2)": 408.4}, {"member": "Ga(nacnac)3 (X = nacnac, N,N'-dimethyl-2,4-pentanediiminato)", "note": "The DFT code warned of Ga(nacnac)2 in ωB97M-V (changed spin), so that method's value is less sure. The DFT code warned of Ga(nacnac)2 in ωB97M(2) (changed spin), so that method's value is less sure. The DFT code warned of Ga(nacnac)2 in r²SCAN-D4 (changed spin), so that method's value is less sure.", "ωB97M-V": 329.4, "PBE0-D3(BJ)": 268.5, "r²SCAN-D4": 256.4, "ωB97M(2)": 336.4}, {"member": "Ga(Me-amd)3 (X = Me-amd, N,N'-dimethylacetamidinato)", "ωB97M-V": 357.1, "PBE0-D3(BJ)": 342.7, "r²SCAN-D4": 332.9, "ωB97M(2)": 364.2}, {"member": "Ga(iPr-fmd)3 (X = iPr-fmd, N,N'-diisopropylformamidinato)", "ωB97M-V": 368.5, "PBE0-D3(BJ)": 349.1, "r²SCAN-D4": 336.4, "ωB97M(2)": 371.2}, {"member": "Ga(iPr-amd)3 (X = iPr-amd, N,N'-diisopropylacetamidinato)", "ωB97M-V": 369.2, "PBE0-D3(BJ)": 343.8, "r²SCAN-D4": 330.9, "ωB97M(2)": 368.6}, {"member": "Ga(guan)3 (X = guan, N,N'-diisopropyl-2-dimethylamidoguanidinato)", "ωB97M-V": 344.7, "PBE0-D3(BJ)": 313.1, "r²SCAN-D4": 297.3, "ωB97M(2)": 336.4}, {"member": "Ga(triaz)3 (X = triaz, 1,3-diisopropyltriazenido)", "ωB97M-V": 367.9, "PBE0-D3(BJ)": 340.0, "r²SCAN-D4": 320.1, "ωB97M(2)": 369.7}, {"member": "Ga(dmae)3 (X = dmae, 2-dimethylaminoethoxo)", "ωB97M-V": 406.6, "PBE0-D3(BJ)": 372.8, "r²SCAN-D4": 354.1, "ωB97M(2)": 410.8}, {"member": "Ga(dmap)3 (X = dmap, 1-dimethylamino-2-propoxo)", "ωB97M-V": 404.5, "PBE0-D3(BJ)": 370.0, "r²SCAN-D4": 349.7, "ωB97M(2)": 406.8}, {"member": "Ga(dmamp)3 (X = dmamp, 1-dimethylamino-2-methyl-2-propoxo)", "ωB97M-V": 402.7, "PBE0-D3(BJ)": 366.0, "r²SCAN-D4": 344.5, "ωB97M(2)": 403.5}, {"member": "Ga(mmp)3 (X = mmp, 1-methoxy-2-methyl-2-propoxo)", "ωB97M-V": 406.7, "PBE0-D3(BJ)": 378.0, "r²SCAN-D4": 366.9, "ωB97M(2)": 410.7}, {"member": "Ga(dmp)3 (X = dmp, 3-dimethylaminopropyl)", "ωB97M-V": 318.6, "PBE0-D3(BJ)": 297.0, "r²SCAN-D4": 280.4, "ωB97M(2)": 317.7}], "agreement": {"margin": 4.0, "all methods": {"on_each_member's_sign": {"agree": 52, "disagree": 0}, "on_each_pair's_order": {"agree": 1150, "disagree": 71, "too_close_to_tell": 105}}, "PBE0-D3(BJ) against ωB97M-V": {"on_each_member's_sign": {"agree": 52, "disagree": 0}, "on_each_pair's_order": {"agree": 1197, "disagree": 34, "too_close_to_tell": 95}, "mean_difference": -19.2, "mean_absolute_difference_as_percent_of_the_mean_size": 5.7, "mean_absolute_difference_in_changes_between_members_as_percent_of_their_mean_size": 20.8}, "r²SCAN-D4 against ωB97M-V": {"on_each_member's_sign": {"agree": 52, "disagree": 0}, "on_each_pair's_order": {"agree": 1171, "disagree": 54, "too_close_to_tell": 101}, "mean_difference": -30.4, "mean_absolute_difference_as_percent_of_the_mean_size": 8.9, "mean_absolute_difference_in_changes_between_members_as_percent_of_their_mean_size": 25.8}, "ωB97M(2) against ωB97M-V": {"on_each_member's_sign": {"agree": 52, "disagree": 0}, "on_each_pair's_order": {"agree": 1243, "disagree": 6, "too_close_to_tell": 77}, "mean_difference": 5.72, "mean_absolute_difference_as_percent_of_the_mean_size": 1.8, "mean_absolute_difference_in_changes_between_members_as_percent_of_their_mean_size": 7.4}, "CCSD(T) against ωB97M-V": {"on_each_member's_sign": {"agree": 32, "disagree": 0}, "on_each_pair's_order": {"agree": 465, "disagree": 3, "too_close_to_tell": 28}, "mean_difference": 9.26, "mean_absolute_difference_as_percent_of_the_mean_size": 2.8, "mean_absolute_difference_in_changes_between_members_as_percent_of_their_mean_size": 9.3}}}, {"quantity": "the length of the bond that breaks, in Å", "methods_and_checks": ["Relaxed in PBE0-D3(BJ), in the DFT code. On 33 measured gas-phase bond lengths, PBE0-D3(BJ) is off by a mean of 0.009 Å (0.5%), and passes the marks that were set beforehand."], "members": [{"member": "GaH3 (X = H)", "PBE0-D3(BJ)": 1.554}, {"member": "GaMe3 (X = Me)", "PBE0-D3(BJ)": 1.965}, {"member": "GaEt3 (X = Et)", "PBE0-D3(BJ)": 1.974}, {"member": "Ga(nPr)3 (X = nPr, propyl)", "PBE0-D3(BJ)": 1.978}, {"member": "Ga(iPr)3 (X = iPr, isopropyl)", "PBE0-D3(BJ)": 1.987}, {"member": "Ga(iBu)3 (X = iBu, isobutyl)", "PBE0-D3(BJ)": 1.976}, {"member": "Ga(tBu)3 (X = tBu, tert-butyl)", "PBE0-D3(BJ)": 2.016}, {"member": "Ga(CF3)3 (X = CF3, trifluoromethyl)", "PBE0-D3(BJ)": 2.017}, {"member": "Ga(vinyl)3 (X = vinyl, vinyl)", "PBE0-D3(BJ)": 1.943}, {"member": "GaPh3 (X = Ph)", "PBE0-D3(BJ)": 1.947}, {"member": "Ga(SiH3)3 (X = SiH3, silyl)", "PBE0-D3(BJ)": 2.408}, {"member": "GaF3 (X = F)", "PBE0-D3(BJ)": 1.715}, {"member": "GaBr3 (X = Br)", "PBE0-D3(BJ)": 2.251}, {"member": "GaI3 (X = I)", "PBE0-D3(BJ)": 2.463}, {"member": "Ga(NCO)3 (X = NCO, isocyanato)", "PBE0-D3(BJ)": 1.798}, {"member": "Ga(NH2)3 (X = NH2, amido)", "PBE0-D3(BJ)": 1.816}, {"member": "Ga(NHMe)3 (X = NHMe, methylamido)", "PBE0-D3(BJ)": 1.81}, {"member": "Ga(NHtBu)3 (X = NHtBu, tert-butylamido)", "PBE0-D3(BJ)": 1.822}, {"member": "Ga(NMe2)3 (X = NMe2, dimethylamido)", "PBE0-D3(BJ)": 1.816}, {"member": "Ga(NEtMe)3 (X = NEtMe, ethylmethylamido)", "PBE0-D3(BJ)": 1.83}, {"member": "Ga(NEt2)3 (X = NEt2, diethylamido)", "PBE0-D3(BJ)": 1.829}, {"member": "Ga(NiPr2)3 (X = NiPr2, diisopropylamido)", "PBE0-D3(BJ)": 1.848}, {"member": "Ga(hmds)3 (X = hmds, bis(trimethylsilyl)amido)", "PBE0-D3(BJ)": 1.854}, {"member": "Ga(OH)3 (X = OH, hydroxo)", "PBE0-D3(BJ)": 1.766}, {"member": "Ga(OMe)3 (X = OMe, methoxo)", "PBE0-D3(BJ)": 1.76}, {"member": "Ga(OEt)3 (X = OEt, ethoxo)", "PBE0-D3(BJ)": 1.766}, {"member": "Ga(OtBu)3 (X = OtBu, tert-butoxo)", "PBE0-D3(BJ)": 1.768}, {"member": "Ga(OSiMe3)3 (X = OSiMe3, trimethylsiloxo)", "PBE0-D3(BJ)": 1.755}, {"member": "Ga(SH)3 (X = SH, sulfanyl)", "PBE0-D3(BJ)": 2.186}, {"member": "Ga(SMe)3 (X = SMe, methanethiolato)", "PBE0-D3(BJ)": 2.182}]}]}